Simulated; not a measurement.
{"material": "amorphous Nb₀.₈Hf₀.₂O₂.₀₆N₀.₂₃ on GaN", "family": "amorphous insulators on GaN and silicon carbide", "design": {"channel": "GaN", "host": "Nb", "guest": "Hf", "share": 0.2, "nitrogen": 0.1}, "what": "one cell of amorphous Nb₀.₈Hf₀.₂O₂.₀₆N₀.₂₃", "formula": "Hf6Nb24N6O63", "method": "Quenched from the melt with the learned potential PET-MAD, which also gave the vibrations, and relaxed with its cell in r²SCAN (our DFT code). The gap with vibrations is from one snapshot, so its difference from the gap at rest is noisy. A gap is at Γ. It passes over one filled level for every 20 anions, and up to as many empty ones that are spread over fewer than ten atoms. The optical permittivity is from r²SCAN in VASP.", "check_against_measurements": {"summary": "Barriers for holes were compared with 18 photoemission values from three groups, mostly of simple oxides on GaN. A change of insulator within one group's values was 0.63 eV off, against 1.03 eV for predicting no change, but among the metal oxides alone it was hardly better than predicting no change. Barriers for electrons failed the same check (1.6 eV off, no better than no change), and oxynitrides, the interface's own dipole and the other properties are unchecked.", "properties": {"barrier for holes": {"bar": "missed, with an error in a change of 0.63 eV, where 0.5 was allowed and predicting no change gives 1.03", "least_change_taken_as_resolved": "0.65 eV"}}, "failed": {"barrier for electrons": "an error in a change of 1.63 eV, against a bar of 0.50 and 1.60 for predicting no change"}}, "known_limit": "Against 12 measured cases on GaN and SiC, ten of this method's conduction edges were within about 0.8 eV, as often high as low. MgO's was about 3 eV too low, and that of an oxide of Al and Ti 1.5 eV too high. So a change in the barrier for electrons between insulators was no better than predicting none.", "caveats": ["By our own rule, a cell is partly crystallised if its cations' strongest Bragg peak is over half a perfect crystal's. Glassy ones have 0.15 to 0.4 of it, and some lie between.", "The hybrid's gaps of these glasses can miss those of real films by about 2 eV either way. Silica's is 9.9 eV against a measured 8.9 (Afanas'ev and Stesmans, 2000), and MgO's barriers on GaN are 2.3 eV for holes and 0.1 for electrons, against a measured 1.2 and 2.8 (Supardan and colleagues, 2019)."], "quench_ps": 13.8, "partly_crystallised": false, "gap_ev": {"r2scan": 3.058, "hse06": 3.946, "dielectric_dependent_pbe0": 4.489, "dielectric_dependent_pbe0_with_vibrations": 4.183}, "cations": {"Hf": {"anions_around": 6.167, "median_bond_angstrom": 2.119}, "Nb": {"anions_around": 5.25, "median_bond_angstrom": 1.95}}, "largest_force_left_ev_angstrom": 0.129, "structure_from_learned_potential": {"lattice_angstrom": [[11.785, 0.0, 0.0], [0.0, 11.785, 0.0], [0.0, 0.0, 11.785]], "sites_fractional": [["Hf", 0.3288, 0.485, 0.0172], ["Nb", 0.6022, 0.1768, 0.9782], ["Hf", 0.0148, 0.6828, 0.5533], ["Nb", 0.2591, 0.4821, 0.5536], ["Nb", 0.3498, 0.2246, 0.1384], ["O", 0.9977, 0.8442, 0.6035], ["O", 0.2637, 0.6244, 0.9567], ["Nb", 0.692, 0.8514, 0.3472], ["O", 0.2039, 0.222, 0.0689], ["O", 0.1547, 0.8252, 0.8845], ["O", 0.1733, 0.613, 0.5632], ["O", 0.315, 0.1097, 0.2461], ["O", 0.2098, 0.9394, 0.3339], ["Nb", 0.0765, 0.3354, 0.0578], ["O", 0.005, 0.6722, 0.7348], ["O", 0.925, 0.2705, 0.4715], ["O", 0.7864, 0.0678, 0.3117], ["O", 0.6794, 0.5258, 0.1165], ["O", 0.0269, 0.0793, 0.9285], ["O", 0.7815, 0.4081, 0.5621], ["O", 0.5708, 0.1345, 0.8311], ["O", 0.5728, 0.9821, 0.3102], ["Hf", 0.4879, 0.328, 0.4078], ["O", 0.338, 0.3827, 0.8876], ["Nb", 0.0069, 0.8109, 0.801], ["N", 0.9184, 0.3571, 0.0101], ["Nb", 0.034, 0.0085, 0.5949], ["Nb", 0.5295, 0.5021, 0.6878], ["O", 0.1869, 0.3691, 0.6506], ["O", 0.878, 0.9239, 0.7903], ["O", 0.8461, 0.8465, 0.406], ["O", 0.7503, 0.5021, 0.9021], ["O", 0.8761, 0.3328, 0.7609], ["O", 0.0279, 0.0387, 0.2085], ["N", 0.6184, 0.4423, 0.3626], ["Nb", 0.8051, 0.3499, 0.9095], ["Nb", 0.045, 0.3115, 0.3756], ["O", 0.9967, 0.8342, 0.2322], ["O", 0.3859, 0.2314, 0.7129], ["O", 0.3526, 0.3794, 0.1564], ["Nb", 0.8525, 0.2545, 0.6231], ["O", 0.5089, 0.0797, 0.6267], ["O", 0.1142, 0.33, 0.886], ["O", 0.9388, 0.7756, 0.9429], ["Nb", 0.5543, 0.2345, 0.6956], ["Nb", 0.2335, 0.308, 0.7902], ["Nb", 0.5329, 0.0228, 0.4725], ["O", 0.1909, 0.0601, 0.563], ["Nb", 0.9141, 0.9739, 0.2986], ["O", 0.2017, 0.9562, 0.0527], ["O", 0.8368, 0.9595, 0.0171], ["Nb", 0.8801, 0.043, 0.8959], ["O", 0.4017, 0.8193, 0.0001], ["O", 0.6545, 0.3205, 0.9992], ["O", 0.8535, 0.634, 0.516], ["O", 0.1476, 0.1914, 0.3876], ["O", 0.3298, 0.975, 0.7973], ["Nb", 0.721, 0.4356, 0.241], ["Nb", 0.1404, 0.9068, 0.1983], ["O", 0.0275, 0.3171, 0.2166], ["N", 0.3763, 0.5164, 0.6607], ["N", 0.832, 0.5122, 0.3257], ["O", 0.8802, 0.6657, 0.1407], ["O", 0.3778, 0.9757, 0.4894], ["O", 0.633, 0.9092, 0.5036], ["Hf", 0.886, 0.6891, 0.3135], ["O", 0.7768, 0.1703, 0.9068], ["Nb", 0.2631, 0.7744, 0.0055], ["O", 0.4821, 0.5507, 0.0243], ["O", 0.6388, 0.087, 0.1061], ["O", 0.6085, 0.5774, 0.5716], ["O", 0.0944, 0.9555, 0.7458], ["O", 0.3788, 0.1873, 0.4497], ["N", 0.777, 0.8608, 0.2075], ["O", 0.5841, 0.3659, 0.78], ["O", 0.6865, 0.6981, 0.3549], ["O", 0.5621, 0.5948, 0.8155], ["O", 0.989, 0.0103, 0.4373], ["Nb", 0.8227, 0.7881, 0.0636], ["Hf", 0.1844, 0.0054, 0.8835], ["Hf", 0.3359, 0.0705, 0.6675], ["O", 0.6871, 0.7329, 0.9966], ["O", 0.119, 0.4286, 0.4346], ["O", 0.2091, 0.7648, 0.1598], ["O", 0.5035, 0.2371, 0.247], ["O", 0.3554, 0.4308, 0.4332], ["N", 0.9421, 0.1207, 0.6563], ["O", 0.0307, 0.6796, 0.388], ["Nb", 0.2684, 0.0851, 0.3999], ["Nb", 0.6466, 0.145, 0.2595], ["O", 0.6028, 0.1685, 0.4245], ["Nb", 0.736, 0.5259, 0.4771], ["O", 0.533, 0.3459, 0.5735], ["Nb", 0.6276, 0.585, 0.9695], ["O", 0.1549, 0.4634, 0.0726], ["O", 0.7396, 0.2706, 0.2296], ["O", 0.7083, 0.1958, 0.6407], ["O", 0.2076, 0.1496, 0.7831], ["O", 0.4423, 0.1826, 0.017]]}, "structure_after_r2scan": {"lattice_angstrom": [[11.773, -0.212, 0.661], [-0.212, 11.677, -0.401], [0.661, -0.401, 11.582]], "sites_fractional": [["Hf", 0.3071, 0.4961, 0.0398], ["Nb", 0.5941, 0.1713, 0.9863], ["Hf", 0.0582, 0.6478, 0.5211], ["Nb", 0.2975, 0.4978, 0.5719], ["Nb", 0.2902, 0.2028, 0.1155], ["O", 0.0501, 0.8158, 0.5842], ["O", 0.2779, 0.6337, 0.9633], ["Nb", 0.6724, 0.8588, 0.3105], ["O", 0.1672, 0.1938, 0.0235], ["O", 0.1643, 0.8324, 0.8806], ["O", 0.2279, 0.6241, 0.5335], ["O", 0.267, 0.1032, 0.2371], ["O", 0.2012, 0.9445, 0.3608], ["Nb", 0.0498, 0.3471, 0.0642], ["O", 0.0453, 0.6514, 0.7149], ["O", 0.9453, 0.231, 0.4796], ["O", 0.7818, 0.0645, 0.3412], ["O", 0.6823, 0.5154, 0.1345], ["O", 0.988, 0.0467, 0.9325], ["O", 0.8225, 0.3987, 0.558], ["O", 0.5686, 0.1352, 0.8329], ["O", 0.5634, 0.9906, 0.2942], ["Hf", 0.5146, 0.3219, 0.4178], ["O", 0.3153, 0.3878, 0.9048], ["Nb", 0.0415, 0.7972, 0.7778], ["N", 0.8934, 0.3732, 0.0501], ["Nb", 0.0188, 0.9827, 0.6037], ["Nb", 0.5435, 0.5034, 0.7117], ["O", 0.1985, 0.391, 0.6616], ["O", 0.9202, 0.9036, 0.7389], ["O", 0.8195, 0.8172, 0.3674], ["O", 0.7454, 0.492, 0.9081], ["O", 0.8819, 0.3333, 0.7687], ["O", 0.0327, 0.0504, 0.2356], ["N", 0.6561, 0.4337, 0.38], ["Nb", 0.8043, 0.3496, 0.9242], ["Nb", 0.0501, 0.3217, 0.3902], ["O", 0.0154, 0.8388, 0.2304], ["O", 0.3664, 0.234, 0.7164], ["O", 0.3001, 0.3537, 0.1564], ["Nb", 0.8557, 0.2393, 0.6335], ["O", 0.4892, 0.0786, 0.6294], ["O", 0.0875, 0.3453, 0.8947], ["O", 0.9412, 0.7821, 0.9174], ["Nb", 0.5412, 0.2304, 0.7056], ["Nb", 0.2214, 0.3172, 0.7952], ["Nb", 0.5112, 0.0243, 0.466], ["O", 0.1593, 0.0856, 0.5592], ["Nb", 0.9067, 0.9715, 0.3042], ["O", 0.2073, 0.9702, 0.0533], ["O", 0.7717, 0.9293, 0.9328], ["Nb", 0.861, 0.0314, 0.8558], ["O", 0.4185, 0.8382, 0.9586], ["O", 0.6457, 0.3199, 0.0103], ["O", 0.8832, 0.6371, 0.4899], ["O", 0.1805, 0.2457, 0.407], ["O", 0.3219, 0.0122, 0.8239], ["Nb", 0.7518, 0.4236, 0.2335], ["Nb", 0.1563, 0.9231, 0.2114], ["O", 0.0432, 0.3065, 0.2275], ["N", 0.3998, 0.5431, 0.6785], ["N", 0.863, 0.5083, 0.305], ["O", 0.8754, 0.6878, 0.1346], ["O", 0.3509, 0.9819, 0.5022], ["O", 0.601, 0.9015, 0.4767], ["Hf", 0.9239, 0.6833, 0.304], ["O", 0.7745, 0.1731, 0.9052], ["Nb", 0.2793, 0.795, 0.9886], ["O", 0.4672, 0.5388, 0.0667], ["O", 0.6471, 0.0842, 0.0965], ["O", 0.6526, 0.5686, 0.6002], ["O", 0.133, 0.9557, 0.727], ["O", 0.3926, 0.1736, 0.4303], ["N", 0.7948, 0.9059, 0.1743], ["O", 0.5501, 0.3636, 0.8042], ["O", 0.6094, 0.7312, 0.268], ["O", 0.565, 0.5887, 0.8489], ["O", 0.9635, 0.9765, 0.4583], ["Nb", 0.8188, 0.7937, 0.0467], ["Hf", 0.1626, 0.0254, 0.9017], ["Hf", 0.3046, 0.0657, 0.6762], ["O", 0.6739, 0.7211, 0.0198], ["O", 0.0656, 0.4615, 0.4664], ["O", 0.2433, 0.794, 0.1574], ["O", 0.5509, 0.2508, 0.2506], ["O", 0.3794, 0.4236, 0.4429], ["N", 0.9141, 0.1019, 0.6828], ["O", 0.0734, 0.6761, 0.3567], ["Nb", 0.2533, 0.0977, 0.4127], ["Nb", 0.6647, 0.1422, 0.2554], ["O", 0.6039, 0.1664, 0.4321], ["Nb", 0.7701, 0.5101, 0.4829], ["O", 0.5419, 0.3471, 0.5899], ["Nb", 0.618, 0.5719, 0.004], ["O", 0.1289, 0.4803, 0.0891], ["O", 0.7791, 0.256, 0.2289], ["O", 0.702, 0.2038, 0.6443], ["O", 0.174, 0.1609, 0.7845], ["O", 0.4313, 0.1704, 0.0346]]}, "run_times": ["r²SCAN and HSE06 on the channel's crystal in our DFT code (4 atoms): 11 s on 16 vCPUs (Intel Xeon).", "melt, quench and vibrations of the glass with PET-MAD, 6 runs (99 atoms): 2,273 to 2,550 s each on 4 vCPUs (AMD EPYC).", "r²SCAN relaxation of the glass in our DFT code, 6 runs (99 atoms): 196 to 606 s each on 16 vCPUs (AMD EPYC, Intel Xeon).", "levels of the glass in our DFT code, once with HSE06 and twice with dielectric-dependent PBE0, 6 runs (99 atoms): 346 to 867 s each on 16 vCPUs (AMD EPYC, Intel Xeon).", "melt and quench of the insulator on the channel with PET-MAD, 10 runs (275 atoms): 604 to 2,128 s each on 16 vCPUs (AMD EPYC, Intel Xeon).", "r²SCAN relaxation of the stack in our DFT code, 10 runs (365 atoms): 422 to 1,528 s each on 16 vCPUs (AMD EPYC, Intel Xeon)."]}